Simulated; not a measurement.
{"formula": "Ni7Pt5", "space_group": "C2/m", "property": "band gap", "method": {"name": "HSE06, without phonons or spin–orbit coupling", "program": "dft", "known_error": "In our tests HSE06 closed several narrow gaps, of up to 0.3 eV, and an optical one of 0.75 eV. A zero can also be false where the real crystal has a lower symmetry."}, "notes": ["The remaining notes are on the crystal's structure and ground state.", "Another structure of this formula, one from Alexandria in space group P2, lies 24 meV per atom below the crystal.", "r²SCAN can give a metal moments that are too large, or that the real one lacks, and can choose the wrong order."], "structure": {"cell": {"a": 13.402, "b": 2.675, "c": 9.762, "beta": 118.13}, "sites": [["Ni", "2a", 0, 0, 0], ["Ni", "4i", 0.1316, 0, 0.7459], ["Ni", "4i", 0.1671, 0, 0.4983], ["Ni", "4i", 0.47, 0, 0.7409], ["Pt", "2d", 0, 0.5, 0.5], ["Pt", "4i", 0.1961, 0, 0.258], ["Pt", "4i", 0.3421, 0, 0.0099]], "relaxed_in": "r²SCAN", "starting_structure": "a calculated one from the Alexandria database"}, "values": {"band_gap_eV": 0.0}, "ground_state": {"method": "r²SCAN", "program": "dft", "energy_above_hull_meV_per_atom": 47, "band_gap_eV": 0.0, "band_gap_with_spin_orbit_eV": 0.0, "magnetic_order": "ferromagnetic"}, "notes_on_the_results": {"notes": ["Neither spin has a gap at the Fermi level in HSE06."]}, "run_times": {"this_property": ["HSE06 single point with band energies (12 atoms, 120 k-points, bands at 12 k-points, spin-polarised): 2.2 min on 16 vCPUs (AMD EPYC).", "HSE06 single point (12 atoms, 120 k-points, spin-polarised): 1.9 min on 16 vCPUs (AMD EPYC).", "Together these used 65 vCPU-minutes."]}}